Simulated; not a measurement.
{"formula": "Na2NiV2O4F6·2H2O", "space_group": "P2_1/c", "property": "band gap", "method": {"name": "HSE06, without phonons or spin–orbit coupling", "program": "dft", "known_error": "In our tests on 44 magnetic insulators of 3d metals, HSE06 missed the measured gap, mostly an edge of absorption, by 0.7 eV on average, and was usually too wide."}, "notes": ["The least direct gap is taken within one spin.", "HSE06's band edges were sought on its k-mesh, at points where the ground state's bands lie at or near their edges, and where its own levels pointed to a narrower gap. So a place that symmetry doesn't fix is usually taken from those bands, and is only rough.", "Excitations within a partly filled d shell can absorb light far below this gap.", "Coordinates of k are in the reciprocal axes of the conventional cell.", "The remaining notes are on the crystal's structure and ground state.", "r²SCAN+U can choose the wrong magnetic order, or give one to a crystal that really has none."], "caution": "The crystal's structure or ground state is in some doubt; see the notes after the results.", "structure": {"cell": {"a": 8.148, "b": 5.217, "c": 10.263, "beta": 89.33}, "sites": [["Na", "4e", 0.4525, 0.0414, 0.8366], ["Ni", "2a", 0, 0, 0], ["V", "4e", 0.2875, 0.5314, 0.9905], ["O", "4e", 0.0447, 0.56, 0.6968], ["O", "4e", 0.1384, 0.1718, 0.5098], ["O", "4e", 0.2035, 0.6917, 0.449], ["H", "4e", -0.0072, 0.5944, 0.2579], ["H", "4e", 0.1616, 0.5687, 0.7153], ["F", "4e", 0.3216, 0.6238, 0.163], ["F", "4e", 0.3423, 0.0652, 0.3172], ["F", "4e", 0.4722, 0.2242, 0.5297]], "relaxed_in": "r²SCAN+U (U = 2.4 eV on Ni and 1 eV on V)", "starting_structure": "a calculated one from the Materials Project"}, "values": {"band_gap_eV": 4.13, "gap_type": "indirect", "valence_top_at": "zone-boundary point k = (0.5, 0.5, 0.5)", "conduction_bottom_at": "zone-boundary point k = (0.5, 0, 0)", "least_direct_gap_eV": 4.22, "least_direct_gap_at": "near k = (0.5, 0.47, 0)", "sizes_of_the_largest_moments_within_atomic_spheres_μB": {"Ni": 1.72}}, "ground_state": {"method": "r²SCAN+U", "program": "dft", "energy_above_hull_meV_per_atom": 0, "band_gap_eV": 2.9, "magnetic_order": "ferromagnetic", "kind_of_order_is_decided_in_this_method": false}, "notes_on_the_results": {"notes": ["Both edges belong to the majority spin.", "The remaining notes are on the crystal's structure and ground state.", "The magnetic order is undecided, since the lowest states are too close to rank with confidence."]}, "run_times": {"this_property": ["HSE06 single point with band energies (42 atoms, 18 k-points, bands at 7 k-points, spin-polarised): 82 s on 16 vCPUs (AMD EPYC)."]}}